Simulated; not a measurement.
{"formula": "Ba2InO3Br", "space_group": "P4/nmm", "property": "band gap under pressure", "method": {"name": "r²SCAN, from cells of slightly less and more volume with the shape and atoms relaxed, at 0 K", "program": "dft", "known_error": "In our tests of r²SCAN on nine mostly stiff crystals without moments, the gap's dE/d ln V was on average 1.0 eV from the measured one and its dE/dP 7 meV per GPa, though a soft crystal's error per GPa can be many times that."}, "notes": ["The remaining notes are on the crystal's structure and ground state.", "The gap in r²SCAN is typically 20 to 30% too narrow, by our tests."], "caution": "Some of these results are doubtful; see the notes after them.", "values": {"gap_slope_with_pressure_meV_per_GPa": 58.5, "gap_slope_with_log_volume_eV": -2.93, "least_direct_gap_slope_with_log_volume_eV": null, "hydrostatic_bulk_modulus_GPa": 50.1}, "structure": {"origin_choice": 2, "cell": {"a": 4.26, "c": 15.612}, "sites": [["Ba", "2c", 0.25, 0.25, 0.0912], ["Ba", "2c", 0.25, 0.25, 0.3374], ["In", "2c", 0.25, 0.25, 0.7947], ["O", "2c", 0.25, 0.25, 0.9284], ["O", "4f", 0.75, 0.25, 0.2277], ["Br", "2c", 0.25, 0.25, 0.5779]], "relaxed_in": "r²SCAN", "starting_structure": "a calculated one from the Materials Project"}, "ground_state": {"method": "r²SCAN", "program": "dft", "energy_above_hull_meV_per_atom": 0, "band_gap_eV": 2.53, "magnetic_order": "none"}, "notes_on_the_results": {"notes": ["With 2% less and more volume (steps of 0.02 in ln V), and the shape and atoms relaxed, the pressure changes by +1.18 and −0.83 GPa, which is a bulk modulus of 50.1 GPa. Each 1% of volume changes a by 0.15% and c by 0.70%.", "The r²SCAN gap changes by +67 meV when squeezed and by −50 meV when stretched, so dE/d ln V is −2.93 eV and dE/dP is 58.5 meV per GPa.", "The least direct gap changes by +71 meV when squeezed and by −56 meV when stretched. Those make no single slope. The squeezed side alone gives a dE/d ln V of −3.57 eV and the stretched side −2.82, and neither counts as a result."]}, "run_times": {"this_property": ["r²SCAN relaxation in a fixed cell, 7 runs (14 atoms, 144 k-points): from 11 s (4 steps) to 20 s (5 steps) on 16 vCPUs (AMD EPYC), summing to 96 s.", "r²SCAN single point with band energies, 3 runs (14 atoms, 32 k-points, bands at 27 k-points): 14 s each on 4 vCPUs (AMD EPYC), summing to 42 s.", "Together these used 28 vCPU-minutes."]}}